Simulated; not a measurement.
{"series": "cyclo[CCCH(O)CHCH]* → CCHCHCH(C)O*, on the clean faces of conductors", "what_changes": "the face", "about": "These values are gathered from the members' own records, and the series may have further members that aren't given here. A pair of members is compared in the methods that have both. The methods disagree on it if two put it in opposite orders, each by more than any stated margin, and it's otherwise too close to tell if one is within that margin. Signs are counted likewise. A percentage is null where the mean size is within the margin. Agreement between methods doesn't show that they're right.", "quantities": [{"quantity": "the reaction's energy, in eV", "methods_and_checks": ["Plane-wave PAW DFT. rev-vdW-DF2 made the structures and vibrations, from starts that learned potentials proposed, and r²SCAN+rVV10, optB88-vdW and RPBE are single points on those structures. optB88-vdW is close kin to rev-vdW-DF2, so their agreement shows little, and RPBE has no dispersion, so it binds large fragments too weakly. A star marks what is adsorbed. Each fragment is alone in its cell on a clean face, where a film that grows is crowded and rough. Energies are electronic, with no zero-point energy unless they say so. Against 9 binding energies of H, O and small molecules on Ru, Rh and Ir, derived from measurements, the mean absolute error was 0.33 eV (29% of the mean size) in rev-vdW-DF2, 0.49 (43%) in r²SCAN+rVV10, 0.33 (29%) in optB88-vdW and 0.29 (25%) in RPBE. In rev-vdW-DF2, all of them were too strong. RPBE's error is mostly that of NH₃ and two alkanes, which it binds too weakly or not at all. In rev-vdW-DF2, 7 differences between them of over 0.2 eV (0.61 on average) were 25% off, and 100% had the right sign. So rev-vdW-DF2 missed our pass mark (0.2 eV and 25%, with differences under 50% off and 85% right in sign). Trends between faces are barely tested. No measured case had a halogen, a precursor or a large ligand, or was on Mo or a compound."], "members": [{"member": "Ir(211)", "rev-vdW-DF2": -0.65, "r²SCAN+rVV10": -0.75, "optB88-vdW": -0.58, "RPBE": -0.58}, {"member": "Ru(10-11)", "rev-vdW-DF2": -0.76, "r²SCAN+rVV10": -0.77, "optB88-vdW": -0.73, "RPBE": -0.78}], "agreement": {"margin": 0.05, "all methods but RPBE": {"on_each_member's_sign": {"agree": 2, "disagree": 0}, "on_each_pair's_order": {"agree": 0, "disagree": 0, "too_close_to_tell": 1}}, "all methods": {"on_each_member's_sign": {"agree": 2, "disagree": 0}, "on_each_pair's_order": {"agree": 0, "disagree": 0, "too_close_to_tell": 1}}, "r²SCAN+rVV10 against rev-vdW-DF2": {"on_each_member's_sign": {"agree": 2, "disagree": 0}, "on_each_pair's_order": {"agree": 0, "disagree": 0, "too_close_to_tell": 1}, "mean_difference": -0.055, "mean_absolute_difference_as_percent_of_the_mean_size": 7.8, "mean_absolute_difference_in_changes_between_members_as_percent_of_their_mean_size": 81.8}, "optB88-vdW against rev-vdW-DF2": {"on_each_member's_sign": {"agree": 2, "disagree": 0}, "on_each_pair's_order": {"agree": 1, "disagree": 0}, "mean_difference": 0.05, "mean_absolute_difference_as_percent_of_the_mean_size": 7.1, "mean_absolute_difference_in_changes_between_members_as_percent_of_their_mean_size": 36.4}, "RPBE against rev-vdW-DF2": {"on_each_member's_sign": {"agree": 2, "disagree": 0}, "on_each_pair's_order": {"agree": 1, "disagree": 0}, "mean_difference": 0.025, "mean_absolute_difference_as_percent_of_the_mean_size": 6.4, "mean_absolute_difference_in_changes_between_members_as_percent_of_their_mean_size": 81.8}}}, {"quantity": "the barrier, as the rise from the reactants to the highest of them, the top and the products, in eV", "methods_and_checks": ["Plane-wave PAW DFT. rev-vdW-DF2 made the structures and vibrations, from starts that learned potentials proposed, and r²SCAN+rVV10, optB88-vdW and RPBE are single points on those structures. optB88-vdW is close kin to rev-vdW-DF2, so their agreement shows little, and RPBE has no dispersion, so it binds large fragments too weakly. A star marks what is adsorbed. Each fragment is alone in its cell on a clean face, where a film that grows is crowded and rough. Energies are electronic, with no zero-point energy unless they say so. Against 15 barriers of small molecules on Ru, Rh, Ir and NiAl, derived from measurements (three are those of functionals that match molecular beams, one of them RPBE), the mean absolute error was 0.41 eV (46% of the mean size) in rev-vdW-DF2, 0.50 (55%) in r²SCAN+rVV10, 0.35 (39%) in optB88-vdW and 0.16 (18%) in RPBE. On average rev-vdW-DF2 put the 7 from the gas 0.56 eV (77%) too low, the 5 splittings on the surface 0.29 eV (31%) too low and the 3 recombinations 0.28 eV (22%) too high. In rev-vdW-DF2, 29 differences between them of over 0.2 eV (0.87 on average) were 58% off, and 86% had the right sign. So rev-vdW-DF2 missed our pass mark (0.2 eV and 25%, with differences under 50% off and 85% right in sign). RPBE met it. Trends between faces are barely tested. No measured case had a halogen, a precursor or a large ligand, or was on Mo or a silicide."], "members": [{"member": "Ir(211)", "rev-vdW-DF2": 0.83, "r²SCAN+rVV10": 0.86, "optB88-vdW": 0.9, "RPBE": 0.89}, {"member": "Ru(10-11)", "note": "On a rigid slab the saddle has no imaginary mode, so its lowest one is left out of the rates.", "rev-vdW-DF2": 0.38, "r²SCAN+rVV10": 0.45, "optB88-vdW": 0.35, "RPBE": 0.23}], "agreement": {"margin": 0.05, "all methods but RPBE": {"on_each_member's_sign": {"agree": 2, "disagree": 0}, "on_each_pair's_order": {"agree": 1, "disagree": 0}}, "all methods": {"on_each_member's_sign": {"agree": 2, "disagree": 0}, "on_each_pair's_order": {"agree": 1, "disagree": 0}}, "r²SCAN+rVV10 against rev-vdW-DF2": {"on_each_member's_sign": {"agree": 2, "disagree": 0}, "on_each_pair's_order": {"agree": 1, "disagree": 0}, "mean_difference": 0.05, "mean_absolute_difference_as_percent_of_the_mean_size": 8.3, "mean_absolute_difference_in_changes_between_members_as_percent_of_their_mean_size": 8.9}, "optB88-vdW against rev-vdW-DF2": {"on_each_member's_sign": {"agree": 2, "disagree": 0}, "on_each_pair's_order": {"agree": 1, "disagree": 0}, "mean_difference": 0.02, "mean_absolute_difference_as_percent_of_the_mean_size": 8.3, "mean_absolute_difference_in_changes_between_members_as_percent_of_their_mean_size": 22.2}, "RPBE against rev-vdW-DF2": {"on_each_member's_sign": {"agree": 2, "disagree": 0}, "on_each_pair's_order": {"agree": 1, "disagree": 0}, "mean_difference": -0.045, "mean_absolute_difference_as_percent_of_the_mean_size": 17.4, "mean_absolute_difference_in_changes_between_members_as_percent_of_their_mean_size": 46.7}}}]}